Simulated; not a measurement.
{"formula": "Ca2NbMoO6", "space_group": "C2/m", "property": "orbital make-up of the electronic states", "method": {"name": "r²SCAN+U (U = 2.7 eV on Mo), with Löwdin's projections of the states", "program": "our DFT code", "known_error": "In our tests on eleven compounds of Cr to Ni, VASP's U, which acts on other orbitals than our DFT code's, gave the d states 1 to 9 points more of the valence edge, in one made the lowest empty state another band's, and moved the d states' centre up by up to 0.4 eV and the anion's p down by up to 0.6 in the five where those were compared, while another choice of orbitals often changes a share by 10 to 60% of itself."}, "notes": ["Our DFT code projects the states on free atoms' orbitals, made orthogonal by Löwdin's method, and our own script averages over energy, so counts and shares are approximate.", "A shell's centre is the mean energy of the middle 80% of its filled states, over all its element's atoms, and its marks are the means around their 10% and 90% points. Its count includes its share of the bonds, so a formally empty shell has one too.", "What a shell has below the lowest energy that is counted, as in the 2s bands of N, O and F, is left out, so its count can be short.", "Energies are from the valence-band top, and states are counted down to −12 eV. A shell may have gaps between its marks, so its centre is a mean and needn't be a level. Weight in a distant band can pull a mark far out, and the centre too.", "The U lowers the filled states of the shell that it acts on and raises the empty ones, so these figures depend on its size.", "The shares of the highest filled and the lowest empty state are means over any states that are degenerate with them. Those within 0.3 eV can differ, since a flatter band nearby can outweigh that state.", "The rest of the states lies in shells that aren't named, such as most elements' outer s, or in no orbital, as between the atoms. Most metals' empty p shells aren't projected on, so their neighbours' counts and shares take in part of that weight.", "The empty d shell of Ca is projected on for the shares, and not for the counts.", "The d shell of Ca is wide enough to take in part of the neighbours' states, so its weight in the filled states can be too high.", "The remaining notes are on the crystal's structure and ground state.", "A non-collinear magnetic order, of which none was calculated, may be lower.", "The gap in r²SCAN+U may be too narrow, but a U on Mo or W can also open a gap in a crystal that is really a metal.", "r²SCAN+U can choose the wrong magnetic order, or give one to a crystal that really has none."], "structure": {"cell": {"a": 9.619, "b": 5.617, "c": 5.599, "beta": 125.11}, "sites": [["Ca", "4i", 0.2505, 0, 0.772], ["Nb", "2a", 0, 0, 0], ["Mo", "2d", 0, 0.5, 0.5], ["O", "4i", 0.2403, 0, 0.3474], ["O", "8j", 0.0598, 0.2451, 0.8186]], "relaxed_in": "r²SCAN+U (U = 2.7 eV on Mo)", "starting_structure": "a calculated one from the Alexandria database"}, "values": {"filled_shells": {"Nb 4d": {"electrons_per_atom": 2.6, "centre_eV": -5.37, "lower_mark_eV": -6.4, "upper_mark_eV": -2.9}, "Mo 4d": {"electrons_per_atom": 4.1, "centre_eV": -3.08, "lower_mark_eV": -6.1, "upper_mark_eV": -0.3}, "O 2p": {"electrons_per_atom": 5.1, "centre_eV": -3.92, "lower_mark_eV": -6.0, "upper_mark_eV": -2.3}}, "shares_within_0.3_eV_of_the_valence_band_top_percent": {"Mo 4d": 55, "O 2p": 39, "Ca 3d": 2, "Nb 4d": 2, "the rest": 2}, "shares_within_0.3_eV_of_the_conduction_band_bottom_percent": {"Nb 4d": 60, "Mo 4d": 21, "O 2p": 11, "Ca 3d": 4, "the rest": 4}, "shares_of_the_highest_filled_state_percent": {"Mo 4d": 52, "O 2p": 43, "Nb 4d": 1, "Ca 3d": 1, "the rest": 2}, "shares_of_the_lowest_empty_state_percent": {"Nb 4d": 63, "Mo 4d": 24, "O 2p": 7, "Ca 3d": 4, "the rest": 3}}, "ground_state": {"method": "r²SCAN+U", "program": "our DFT code", "energy_above_hull_meV_per_atom": 0, "magnetic_order": "antiferromagnetic"}, "run_times": {"this_property": ["Our DFT code, r²SCAN+U single point with density of states, 2 runs (20 atoms, 100 k-points, 700-point k-mesh for the density of states, spin-polarised): 1.9 to 2.1 min each on 16 vCPUs (AMD EPYC).", "Of these, the runs added for the analysis of the shells (methods run: r²SCAN+U) used 34 vCPU-minutes.", "Of these, the runs added for the analysis of the band edges (methods run: r²SCAN+U) used 31 vCPU-minutes.", "A calculation may also rest on runs that weren't added for it."]}}